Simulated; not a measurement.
{"step": "Hf(N(CH3)2)3(NH)* → Hf(N(CH3)2)2(NH)* + N(CH3)2*", "face": "HfN(100)", "about": "Part of a network of reactions for the thermal atomic layer deposition of HfN on itself. The slab was cut from the crystal at rev-vdW-DF2's lattice (a = 4.529 Å), and is 6.9 Å thick, with its lowest 50% of atoms held and Hf and N outermost. In rev-vdW-DF2 it had the lowest surface energy of 6 endings with the film's own formula, of 6 low-index faces that aren't polar, each in its smallest cell. In rev-vdW-DF2's tests of this slab with Cl, CO and an adatom, a finer k-mesh than the energies' moved an energy of adsorption by up to 0.02 eV (1.1%), a wider cell (where the site was the same) by 0.01 eV (0.6%), and more held layers by 0.07 eV (3.0%), where the percentages are of those energies' mean size. Its low work function can bring the program's warning of density in the vacuum, but 7.5 Å more vacuum moved the energies of NH₃, NH₂ and Br by at most 0.001 eV (0.1% of their binding). Vibrations are taken on a rigid slab, so by the reduced mass the stretch of a bond to one of its N, other than H's, can be a quarter or more too low.", "method": "Plane-wave PAW DFT in our DFT code. rev-vdW-DF2 made the structures and vibrations, from starts that learned potentials proposed, and r²SCAN+rVV10, optB88-vdW and RPBE are single points on those structures. optB88-vdW is close kin to rev-vdW-DF2, so their agreement shows little, and RPBE has no dispersion, so it binds large fragments too weakly. A star marks what is adsorbed. Each fragment is alone in its cell on a clean face, where a film that grows is crowded and rough. Energies are electronic, with no zero-point energy unless they say so. The slab is Hf60N60, with its lowest 60 atoms held, in a cell of 1.54 nm² by 27.5 Å, with a dipole correction. Its k-mesh is 2×2 shifted for structures and 3×3 shifted for energies, which are extrapolated from a Gaussian smearing of 0.2 eV. Each energy had a search for lower electronic states. rev-vdW-DF2's also tested for a magnet, and the other methods have spin only where it found one. Wavenumbers are with the slab held still, so by the reduced mass the stretch of a bond to one of its atoms is too low, by up to about half where that atom is much the lighter. Reactants and products are each at their lowest found, and apart, from runs that aren't among those timed here. Atoms count as bonded within 1.22 times the sum of their covalent radii plus 0.1 Å, and hollows of different stacking aren't told apart.", "search": "The learned potential PET-MAD began 18 scans and 40 guesses with the bonds half made, and refined the lowest, which it also tried at 24 other places. Another learned potential climbed from 32 copies of the lowest tops. DFT tried 3 of the lowest paths, and a lower one may exist. Moves between sites and conformers are taken to be faster than the step. One calculator jumped between all these structures, which is the likely cause of any warning on its trajectory's energy.", "known_errors": ["Against 15 barriers of small molecules on Ru, Rh, Ir and NiAl, derived from measurements (three are those of functionals that match molecular beams, one of them RPBE), the mean absolute error was 0.41 eV (46% of the mean size) in rev-vdW-DF2, 0.50 (55%) in r²SCAN+rVV10, 0.35 (39%) in optB88-vdW and 0.16 (18%) in RPBE. On average rev-vdW-DF2 put the 7 from the gas 0.56 eV (77%) too low, the 5 splittings on the surface 0.29 eV (31%) too low and the 3 recombinations 0.28 eV (22%) too high. In rev-vdW-DF2, 29 differences between them of over 0.2 eV (0.87 on average) were 58% off, and 86% had the right sign. So rev-vdW-DF2 missed our pass mark (0.2 eV and 25%, with differences under 50% off and 85% right in sign). RPBE met it. Trends between faces are barely tested. No measured case had a halogen, a precursor or a large ligand, or was on Mo or a silicide.", "In all 26 whole reactions that were checked against tabulated enthalpies (of metal halides, carbonyls and RuO₄), all four methods put the way from the gaseous precursor to the film too far uphill, by a mean 1.6 to 1.9 eV a molecule (47% to 57% of the mean size). Their spread doesn't show this error, and how it's shared among the steps is unknown.", "A random 162 steps were searched again on PET-MAD alone, about three times as hard and from another seed. In rev-vdW-DF2 its top was over 0.1 eV lower (about 14% of a typical barrier) in 24, and that much higher in 11. Only 10 of the lower ones were converged saddles that lead to the products, and those were at most 0.5 eV lower.", "As a test of the program alone, VASP made r²SCAN+rVV10 single points on the same structures for 1099 steps of smaller fragments without spin. Its barriers differed from our DFT code's by a mean 0.004 eV (0.6% of their mean size), and by at most 0.03."], "outcome": "The top is a saddle that was converged on DFT's forces, with a negative curvature along its mode. DFT relaxations from its two sides gave the structures before and after it. Those could stop at 0.05 eV/Å, so either may be a shelf and no true minimum.", "top_above_the_reactants_eV": {"rev-vdW-DF2": 1.0, "r²SCAN+rVV10": 1.06, "optB88-vdW": 1.0, "RPBE": 0.95, "range": "0.11 eV, 11% of their mean size (0.06 eV without RPBE)"}, "reaction_energy_eV": {"rev-vdW-DF2": 0.49, "r²SCAN+rVV10": 0.4, "optB88-vdW": 0.47, "RPBE": 0.55, "range": "0.15 eV, 31% of their mean size (0.09 eV without RPBE)", "signs": "agree"}, "rates": {"about": "By transition-state theory, at kT/h over the highest in free energy of the top and the two sides, with no tunnelling, diffusion or count of equivalent paths. Where two fragments meet, a constant is per site, and is to be multiplied by both coverages. The adsorbate's atoms vibrate harmonically on a rigid slab, with imaginary modes and those under 50 cm⁻¹ raised to that, which understates the entropy of what is loosely bound.", "°C": [200, 300, 400], "forward": {"rev-vdW-DF2_zero_point_change_to_the_top_eV": -0.02, "rev-vdW-DF2_prefactor_over_the_top_at_300_°C_per_s": "5.9e+12", "log10_rate_constant_per_s": {"rev-vdW-DF2": [2.3, 4.2, 5.5], "r²SCAN+rVV10": [1.7, 3.6, 5.0], "optB88-vdW": [2.3, 4.2, 5.5], "RPBE": [2.8, 4.6, 5.8], "range": [1.1, 1.0, 0.8], "range_without_RPBE": [0.6, 0.6, 0.5]}}, "backward": {"rev-vdW-DF2_zero_point_change_to_the_top_eV": 0.02, "rev-vdW-DF2_prefactor_over_the_top_at_300_°C_per_s": "1.9e+12", "log10_rate_constant_per_s": {"rev-vdW-DF2": [6.6, 7.6, 8.3], "r²SCAN+rVV10": [5.0, 6.3, 7.2], "optB88-vdW": [6.4, 7.4, 8.1], "RPBE": [7.8, 8.6, 9.1], "range": [2.8, 2.3, 1.9], "range_without_RPBE": [1.6, 1.3, 1.1]}}}, "in_rev-vdW-DF2": {"apart": {"Hf(N(CH3)2)3(NH)*": "Hf to 4 Hf and 1 N; N to 1 Hf (×3)", "Hf(N(CH3)2)2(NH)*": "Hf to 4 Hf and 1 N; N to 1 Hf (×3)", "N(CH3)2*": "N to 1 Hf"}, "along_the_path": {"before": {"eV_against_the_top_on_the_structures_mesh": -0.98, "parting_Hf1–N6_Å": 2.33, "bonded": "Hf to 4 Hf and 1 N; N to 1 Hf (×3)"}, "top": {"eV_against_the_top_on_the_structures_mesh": 0.0, "parting_Hf1–N6_Å": 3.4, "bonded": "Hf to 4 Hf and 1 N; N to 1 Hf (×3)"}, "after": {"eV_against_the_top_on_the_structures_mesh": -0.21, "parting_Hf1–N6_Å": 4.01, "bonded": "Hf to 4 Hf and 1 N; N to 2 Hf; N to 1 Hf (×2)"}}, "at_the_top": {"bonds_to_the_slab_Å": {"Hf1–N(s)": [2.23], "Hf1–Hf(s)": [3.15, 3.19, 3.29, 3.32], "N6–Hf(s)": [2.25], "N15–Hf(s)": [2.33], "N29–Hf(s)": [2.09]}, "own_bonds_Å": {"C2–N6": 1.46, "N6–C7": 1.46, "Hf1–N15": 2.21, "C11–N15": 1.47, "N15–C16": 1.47, "Hf1–N24": 2.06, "C20–N24": 1.46, "N24–C25": 1.45, "Hf1–N29": 2.02}, "bader_charge_e": -1.12, "bader_charges_e": {"Hf1": 1.96, "C2": 0.33, "N6": -1.16, "C7": 0.33, "C11": 0.29, "N15": -1.2, "C16": 0.3, "C20": 0.33, "N24": -1.19, "C25": 0.36, "N29": -1.43}, "work_function_eV": {"clean": 2.87, "with_it": 2.81}, "d_band_centre_of_the_bonded_atoms_when_clean_eV": 1.44, "largest_move_of_a_slab_atom_Å": 0.24, "wavenumbers_cm-1": "137i 44 59 66 81 82 98 104 107 128 153 167 171 175 195 216 238 246 255 263 272 277 280 286 289 303 322 411 446 475 480 488 502 591 627 902 910 930 1018 1022 1047 1058 1064 1066 1099 1101 1112 1115 1117 1150 1187 1202 1236 1365 1367 1385 1386 1390 1393 1405 1406 1408 1412 1420 1426 1431 1435 1443 1446 1448 1463 2779 2811 2822 2827 2830 2837 2839 2855 2868 2881 2883 2895 2905 2908 2972 2987 2990 3015 3428", "structure_Å": "Hf1 0.00 0.00 2.28; C2 3.63 0.06 2.89; H3 4.68 -0.08 3.25; H4 3.00 0.14 3.80; H5 3.56 1.02 2.35; N6 3.23 -1.04 2.02; C7 3.35 -2.26 2.81; H8 2.74 -2.21 3.73; H9 2.99 -3.15 2.25; H10 4.40 -2.47 3.11; C11 -1.98 2.40 2.90; H12 -2.96 2.88 2.68; H13 -1.88 2.36 4.00; H14 -1.17 3.01 2.49; N15 -1.94 1.05 2.31; C16 -3.02 0.25 2.91; H17 -4.02 0.67 2.64; H18 -2.97 -0.79 2.57; H19 -2.96 0.26 4.02; C20 0.13 -0.28 5.19; H21 0.19 0.79 4.91; H22 1.04 -0.50 5.80; H23 -0.75 -0.39 5.85; N24 0.05 -1.12 4.01; C25 -0.05 -2.52 4.35; H26 -0.96 -2.74 4.95; H27 0.82 -2.86 4.96; H28 -0.08 -3.14 3.44; N29 1.09 1.70 2.17; H30 1.47 2.25 2.95; Hf(s) -1.93 1.06 -0.03; Hf(s) 1.25 1.89 0.10; Hf(s) -1.09 -2.09 -0.05; Hf(s) 2.10 -1.27 0.09; N(s) 0.09 -0.07 0.06"}}, "notes": ["Whatever has over nine atoms other than H is in a wider cell than the rest. Each energy is taken against its own cell's clean slab."], "run_times": ["a search for a fragment's poses with the learned potential PET-MAD (150 atoms): 1,270 s on 16 vCPUs (Intel Xeon).", "a search for a step's saddles with the learned potential PET-MAD (150 atoms): 3,485 s on 16 vCPUs (AMD EPYC).", "rev-vdW-DF2 search for a saddle and its ends in our DFT code, with the learned potential PET-MAD choosing the steps, 2 runs (150 atoms): 1,248 to 3,880 s each on 16 vCPUs (AMD EPYC, Intel Xeon).", "rev-vdW-DF2 relaxation of a slab in our DFT code (120 atoms): 125 s on 16 vCPUs (AMD EPYC).", "a run of our DFT code that needed more memory, 2 runs (120 to 150 atoms): 345 to 1,227 s each on 16 vCPUs (AMD EPYC, Intel Xeon).", "rev-vdW-DF2 single point on a slab in our DFT code, with a search for lower electronic states, 2 runs (120 to 150 atoms): 1,102 to 4,343 s each on 32 vCPUs (Intel Xeon).", "r²SCAN+rVV10 single point on a slab in our DFT code, with a search for lower electronic states, 2 runs (120 to 150 atoms): 956 to 994 s each on 16 vCPUs (Intel Xeon).", "optB88-vdW single point on a slab in our DFT code, with a search for lower electronic states, 2 runs (120 to 150 atoms): 323 to 556 s each on 16 vCPUs (Intel Xeon).", "RPBE single point on a slab in our DFT code, with a search for lower electronic states, 2 runs (120 to 150 atoms): 226 to 272 s each on 16 vCPUs (Intel Xeon).", "rev-vdW-DF2 single point on a slab in our DFT code, with a search for lower electronic states (120 atoms): 122 s on 16 vCPUs (AMD EPYC).", "searches for saddles and their ends with a learned potential, and not DFT (150 atoms): 30 s on one shared H100.", "rev-vdW-DF2 force constants of an adsorbate by finite differences in our DFT code, 5 runs (150 atoms): 2,008 to 3,446 s each on 16 vCPUs (AMD EPYC, Intel Xeon)."]}